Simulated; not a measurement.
{"formula": "KSrCoH6", "space_group": "F-43m", "property": "point defect", "of": {"defect": "interstitial K"}, "method": {"name": "HSE06 supercell at one k-point, with the atoms held where r²SCAN left them after a search in PBEsol, and corrected for its size", "program": "VASP 6.6.1, with our DFT code for the band gap and the permittivities, and pydefect 0.10.1 for the correction"}, "notes": ["Charges from +1 to −1 were calculated, in a supercell of 72 atoms whose images lie 10.7 Å apart. There, at one mean-value k-point, away from Γ, VASP relaxed six defect structures with PBEsol, and then, with r²SCAN, the best at each charge that the defect held. A relaxation stops, often at its first step in the second functional, once it is predicted to gain under 4 meV more in the first or 8 meV in the second, and that gain is counted. One that runs out of steps may have up to 50 meV left. The size correction (after Kumagai and Oba) uses a static permittivity of 7.7.", "Only its likeliest places were calculated, so a lower one may have been missed. Only the nearest neighbours are listed, so longer bonds may be left out.", "HSE06 may make the gap of a non-magnetic compound of Co far too wide, as it does pyrite's by over 1 eV, so levels may lie nearer one edge or both than is given.", "The remaining notes are on the crystal's structure and ground state.", "The gap in r²SCAN is typically 20 to 30% too narrow, by our tests."], "caution": "Some of these results are doubtful; see the notes after them.", "values": {"host_band_gap_eV": 4.38, "stable_charges": [1, 0], "transition_levels": [{"charges": "+1/0", "above_valence_band_eV": null, "below_conduction_band_eV": null}]}, "structure": {"cell": {"a": 7.536}, "sites": [["K", "4a", 0, 0, 0], ["Sr", "4b", 0.5, 0.5, 0.5], ["Co", "4c", 0.25, 0.25, 0.25], ["H", "24g", 0.0448, 0.25, 0.25]], "relaxed_in": "r²SCAN", "starting_structure": "a calculated one, made by putting other elements into a structure from the Materials Project or the Crystallography Open Database and relaxing it with the learned potential PET-OMat"}, "ground_state": {"method": "r²SCAN", "program": "our DFT code", "energy_above_hull_meV_per_atom": 0, "magnetic_order": "none"}, "notes_on_the_results": {"notes": ["VASP then ran HSE06 on two of the defect's structures and on the perfect cell, with the atoms held. Those are the states that were stable in r²SCAN or might become so, and the hybrid hasn't tested any other charge. The valence-band top is the perfect cell's highest level, moved by r²SCAN's step from its k-point to the true top, and the gap of 4.4 eV is HSE06's by our DFT code.", "A carrier is widely spread in the hybrid. In so small a cell its exchange with itself and the size correction then make its level too deep, so that isn't settled.", "As the Fermi level rises through the gap, the defect's charge goes from +1 to 0. (+1/0) isn't settled, and came out 4.17 eV above the valence-band top and 0.20 eV below the conduction-band bottom. No negative state was found to be stable in the gap.", "Counting from the valence-band top, the study from r²SCAN's energies, in the same gap, has (+1/0) shallow, about 0.2 eV from the conduction-band bottom by a hydrogen-like model.", "At a charge of +1, it has 6 H at 2.27 Å. At a charge of 0, with one unpaired electron and 34% of the atoms' spin on one Co, it has 6 H at 2.27 Å.", "At a charge of 0 a carrier has a wide orbital, which in so small a cell gains up to 0.15 eV too much by exchange with itself, so it may be bound that much less."], "on_the_method": {"known_error": "This sort of defect wasn't checked systematically, but donors' levels deeper than 0.1 eV were 0.3 eV from measured ones on average, and anion vacancies' 0.5 eV."}}, "run_times": {"this_property": ["Our DFT code, r²SCAN single point (9 atoms, 5×5×5 k-mesh): 6 s on 4 vCPUs (Intel Xeon).", "Our DFT code, HSE06 single point with band energies (9 atoms, 5×5×5 k-mesh, bands at 2 k-points): 15 s on 16 vCPUs (Intel Xeon).", "Our DFT code, r²SCAN single point with band energies (9 atoms, 6×6×6 k-mesh, bands at 4 k-points): 9 s on 4 vCPUs (Intel Xeon).", "Our DFT code, r²SCAN DFPT Γ-point phonons, permittivity and Born charges with their ground state (9 atoms, 5×5×5 k-mesh, further k-points of its own for the field's response): 47 s on 4 vCPUs (Intel Xeon).", "pydefect, finite-size charge corrections, 7 runs: 2 s each on 4 vCPUs (AMD EPYC), summing to 14 s.", "Its runs, timed or not, include those on the perfect crystal, and the semilocal search for the defect's structures."]}}